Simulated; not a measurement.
{"formula": "U3O7S", "space_group": "Pm", "property": "magnetic ground state among collinear orders", "method": {"name": "r²SCAN+U (U = 1 eV on uranium)", "program": "dft", "known_error": "On oxides and halides of Ce and uranium we have tested it on only two measured magnets, which are too few to give its error."}, "notes": ["The moments are spins alone, and a site's is that within a sphere whose radius is about 0.4 of its atom's shortest bond.", "A label such as U2 counts that element's sites, in the structure's order.", "The values with spin–orbit coupling rest on a further run, with no atom moved and the spins started along c. All the others leave it out. A small change in an actinide's spin doesn't show that the coupling matters little.", "The moments on uranium are the spins alone, without the orbital moment, which opposes the spin and is usually as large or larger. The real moments on uranium, and their order, may be quite different, or they may vanish.", "In our tests on UO₂, CeO₂ and CeF₃, the gap in r²SCAN+U was about 1 to 3 eV too narrow (against the measured gaps in Chen and Kaltsoyannis, J. Phys. Chem. C 126, 11426, 2022; Lukens et al., Chemical Science, 2023; and Itoh et al., Journal of Luminescence, 2009).", "With spin–orbit coupling a gap in r²SCAN+U is usually too narrow, so it needn't be nearer the real one than the gap without.", "With a U, an order of the f orbitals can distort a crystal far more than it really does."], "caution": "Some of these results are doubtful; see the notes after them.", "values": {"magnetic_order": "antiferromagnetic", "kind_of_order_is_decided_in_this_method": true, "net_moment_μB_per_formula_unit": 0.0, "site_moments_μB": {"U2": [0.9, -0.9], "U3": [0.03, -0.03], "U1": [0.89, -0.89]}, "with_spin_orbit": {"sizes_of_spin_moments_μB": {"U": {"from": 0.03, "to": 0.82}}}, "without_it_on_the_same_k_points": {"sizes_of_spin_moments_μB": {"U": {"from": 0.03, "to": 0.9}}}, "list_of_orders": [{"order": "the ground state's order (spins opposed in all of the U1–U2 pairs at 3.75 Å, all of the U2–U2 pairs at 4.13 Å, all of the U1–U1 pairs at 4.13 Å, all of the U1–U2 pairs at 4.22 Å and none at 4.36 Å)", "energy_meV_per_magnetic_atom": -10.7}, {"order": "spins opposed in all of the U1–U2 pairs at 3.75 Å, all of the U2–U2 pairs at 4.13 Å, all of the U1–U1 pairs at 4.13 Å, all of the U1–U2 pairs at 4.22 Å and all at 4.36 Å", "energy_meV_per_magnetic_atom": -10.7}, {"order": "spins opposed in all of the U1–U2 pairs at 3.75 Å, all of the U2–U2 pairs at 4.13 Å, all of the U1–U1 pairs at 4.13 Å, none of the U1–U2 pairs at 4.22 Å and all at 4.36 Å", "energy_meV_per_magnetic_atom": -9.9}, {"order": "parallel spins", "energy_meV_per_magnetic_atom": 0}]}, "structure": {"cell": {"a": 6.841, "b": 4.13, "c": 7.098, "beta": 116.66}, "sites": [["U", "1a", 0, 0, 0], ["U", "1a", 0.2972, 0, 0.5912], ["U", "1a", 0.595, 0, 0.1939], ["O", "1a", 0.2354, 0, 0.8698], ["O", "1a", 0.3064, 0, 0.2751], ["O", "1a", 0.6215, 0, 0.923], ["O", "1a", 0.9451, 0, 0.3101], ["O", "1b", 0.2959, 0.5, 0.5898], ["O", "1b", 0.5816, 0.5, 0.188], ["O", "1b", 0.9947, 0.5, 0.0041], ["S", "1a", 0.7196, 0, 0.5897]], "relaxed_in": "r²SCAN+U (U = 1 eV on uranium)", "starting_structure": "a calculated one, made by putting other elements into a structure from the Materials Project or the Crystallography Open Database and relaxing it with the learned potential PET-OMat"}, "ground_state": {"method": "r²SCAN+U", "program": "dft", "energy_above_hull_meV_per_atom": 155}, "notes_on_the_results": {"notes": ["By their coarse meshes of k-points, the list's energies can be several meV off.", "The crystal's relaxation began in space group Amm2 with 11 atoms in the primitive cell, and didn't keep that symmetry.", "Spins are opposed in all of the U1–U2 pairs at 3.75 Å and in all of the U1–U1 pairs at 4.13 Å. The spins form alternating (1 1 −2) layers, 2.7 Å apart. The pairs that O bridges at over 140° are U–O–U at 4.13 Å (177 to 179°) and 4.22 Å (149°), all opposed.", "This is the lowest state found from 19 collinear starts. The list's distances and energies, per magnetic atom, are from rougher runs with fewer k-points, on the structure relaxed from parallel spins. With the full k-points, and relaxed only where that promised a gain, this state lies 10.8 meV per magnetic atom below parallel spins. Relaxing this order promised next to no gain, so its structure is the one to which the parallel start relaxed. The list leaves out further states, from −9.8 up. The atoms that count as magnetic here are 2/3 of the U.", "The electrons with a U may settle in several states, and this is the lowest that a search found in this cell. The orbitals with a U have less symmetry than the starting structure, and the atoms were free to follow. A run that starts from free atoms' orbitals, with high parallel spins, ends instead in a metal. That lies 2 meV per atom above the lowest state that a search of the orbitals finds, with both on a starting guess that a learned potential had relaxed and DFT hadn't."]}}